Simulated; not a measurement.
{"formula": "BaFe2AmO5", "space_group": "P4/mmm", "property": "plasma frequency and Fermi velocity", "method": {"name": "r²SCAN+U (U = 2.5 eV on Fe)", "program": "The DFT code and BoltzTraP2 26.3.1", "known_error": "In our tests on 28 metals, its plasma frequencies missed the measured ones by 13% in the median and were mostly too high, most of all in the magnets Fe and FeSn, at 1.7 and 2.6 times the measured."}, "notes": ["BoltzTraP2 interpolated the bands from 7225 irreducible k-points. The sums over the Fermi surface are at 300 K, without spin–orbit coupling. The plasma frequency is Drude's, unscreened. All electrons are taken to have one mean free path λ, which isn't calculated. Correlations that make electrons heavier are left out.", "In reality an actinide's 5f bands are much changed by spin–orbit coupling and by correlation, which are left out, so these figures are only a rough guide wherever those bands reach the Fermi level.", "These figures depend on the U, and this method can leave a real Mott insulator metallic.", "These are the figures of the magnetic order that is given, and can change much with that order.", "The remaining notes are on the crystal's structure and ground state.", "Nearly all the compounds of Am from which the hull is built are copies of like elements' compounds, so a missing competing phase is likelier than usual.", "A partly filled 5f shell has several states in r²SCAN, and a calculation can end in one that is up to 0.1 eV per atom above the lowest, with another gap and another ranking of the magnetic orders. In our tests against measurement, r²SCAN bound trivalent americium too weakly, by about 0.8 eV for each Am atom, and tetravalent by 0.4. So it can make americium divalent where it really isn't.", "The ground state's moments on americium are the spins alone, without the orbital moments that spin–orbit coupling brings. In trivalent americium, the usual kind, the orbital moment cancels the spin, so americium may really have no moment.", "r²SCAN puts the filled 5f levels of americium too high and the empty ones too low, which can close a gap.", "r²SCAN+U can choose the wrong magnetic order, or give one to a crystal that really has none."], "caution": "Some of these results are doubtful; see the notes after them.", "structure": {"cell": {"a": 3.965, "c": 7.608}, "sites": [["Ba", "1a", 0, 0, 0], ["Fe", "2h", 0.5, 0.5, 0.2657], ["Am", "1b", 0, 0, 0.5], ["O", "1c", 0.5, 0.5, 0], ["O", "4i", 0, 0.5, 0.3057]], "relaxed_in": "r²SCAN+U (U = 2.5 eV on Fe)", "starting_structure": "a calculated one, made by putting other elements into a structure from the Materials Project or the Crystallography Open Database, with its cell estimated from like compounds, by learned potentials and a fit to DFT's volumes"}, "values": {"plasma_frequency_eV": 1.43, "rms_fermi_velocity_1e5_m_per_s": 3.87, "resistivity_times_mean_free_path_1e-16_ohm_m2": 103, "lowest_plasma_frequency_eV": 0.28, "highest_plasma_frequency_eV": 2.44, "resistivity_times_mean_free_path_along_best_axis_1e-16_ohm_m2": 35.2, "resistivity_times_mean_free_path_along_worst_axis_1e-16_ohm_m2": null}, "ground_state": {"method": "r²SCAN+U", "program": "dft", "energy_above_hull_meV_per_atom": 18, "magnetic_order": "antiferromagnetic"}, "notes_on_the_results": {"notes": ["The plasma frequency is 0.28 eV in the ab plane and 2.44 along c, with a root mean square of 1.43. On their own k-mesh, these sums have 0.069 states per eV and atom at the Fermi level.", "The resistivity times λ is 2400 × 10⁻¹⁶ Ω m² in the ab plane and 35.2 along c, with a harmonic mean of 103. A product of over 999 isn't given as a value, since it is only rough, and the k-mesh's noise can make it far too low.", "A plasma frequency under 0.2 eV may be mostly the k-mesh's noise.", "Its free electrons move almost only along one direction. Such a metal often opens a gap by a Peierls distortion, which needs a larger cell or less symmetry than the relaxation allows.", "In this method it has few carriers, whose number rests on a slight overlap of the bands, so these figures are only rough.", "The remaining notes are on the crystal's structure and ground state.", "The crystal lies 18 meV per atom above another structure of this formula, one built by analogy with a form of BaNdFe₂O₅, in space group Pmma.", "The lowest calculated mixture of competing phases rests on the fitted energy of Fe, with which that metal's compounds are usually off by 0.1 eV for each of its atoms, and seldom by over 0.3. Alloys and other metal-rich compounds of Fe are left out in r²SCAN+U, and one of them might lower the mixture.", "In its magnetic order, a distortion strains the crystal by up to 0.2%, which is averaged out in the structure that is given.", "The crystal comes out as a metal with its U, which suits insulators: a U favours moments, and an order of charges or orbitals that would open a gap can be missed.", "Spin–orbit coupling takes the ground state's density of states at the Fermi level from 0.06 to 0.10 per eV per atom."]}, "run_times": {"this_property": ["r²SCAN+U single point with band energies, 25 runs (18 atoms, 400 k-points, spin-polarised): from 60 s (bands at 160 k-points) to 5.8 min (bands at 656 k-points) on 16 vCPUs, summing to 53 min.", "BoltzTraP2, band interpolation and Boltzmann transport, 5 runs (18 atoms, 6 bands): from 3 s (64 irreducible k-points) to 41 s (2,592 irreducible k-points) on 4 vCPUs (AMD EPYC), summing to 58 s.", "BoltzTraP2, band interpolation and Boltzmann transport (18 atoms, 6 bands, 7,225 irreducible k-points): 2.9 min on 32 vCPUs (Intel Xeon).", "Together these used 16 vCPU-hours."]}}